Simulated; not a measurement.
{"formula": "Mn2FeGe", "space_group": "P4/mmm", "property": "altermagnetism and spin splitting", "method": {"name": "r²SCAN", "program": "dft", "known_error": "Its classing of a given order agreed with a second analysis for all 137 antiferromagnets in our tests, so it is as sure as the calculated order and structure."}, "notes": ["The remaining notes are on the crystal's structure and ground state.", "r²SCAN puts the magnetic metals Cr, Fe and Co too low in energy beside many of their compounds, so one that has been made can seem unstable, most of all where that element is among its competing phases.", "r²SCAN can give a metal moments that are too large, or that the real one lacks, and can choose the wrong order.", "r²SCAN's large moments on Mn made several metals' volumes over 5% too large in our tests."], "caution": "The crystal's structure or ground state is in some doubt; see the notes after the results.", "structure": {"cell": {"a": 3.826, "c": 3.589}, "sites": [["Mn", "2e", 0, 0.5, 0.5], ["Fe", "1a", 0, 0, 0], ["Ge", "1c", 0.5, 0.5, 0]], "relaxed_in": "r²SCAN", "starting_structure": "a calculated one from the Alexandria database"}, "values": {"is_altermagnet": false, "largest_spin_moment_within_a_sphere_μB": 3.41}, "ground_state": {"method": "r²SCAN", "program": "dft", "energy_above_hull_meV_per_atom": 28, "magnetic_order": "antiferromagnetic"}, "notes_on_the_results": {"notes": ["In the calculated order, spins are opposed in 1/4 of the Fe–Mn pairs at 2.62 Å and in half of the Mn–Mn pairs at 2.71 Å. The real crystal's pattern can be another.", "It isn't an altermagnet, since a translation takes one spin's atoms to the other's, which makes the two spins' bands the same at every k-point. None of the orders that were searched is one.", "The remaining notes are on the crystal's structure and ground state.", "In its magnetic order, a distortion strains the crystal by up to 1.4% and shifts atoms by up to 0.06 Å, which is averaged out in the structure that is given."]}}